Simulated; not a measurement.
{"formula": "YInWO6", "space_group": "P4_2nm", "property": "Seebeck coefficient against doping and temperature", "of": {"carriers": "electrons"}, "method": {"name": "Boltzmann equation at a constant relaxation time, on HSE06's bands with spin–orbit coupling, as our own script fitted them to its levels and r²SCAN's", "program": "The DFT code and BoltzTraP2 26.3.1", "known_error": "In our only tests with gaps over 1 eV in r²SCAN, on three oxides and TiCoSb, whose gaps reach 2.2 eV, it fell short of all 14 measured coefficients, typically by a third. Our checks add no k-points between the lines that a note describes, so a value can occasionally be off by several times what they show, above all where many bands cross near an edge, as in a supercell."}, "notes": ["Each mass is that of one parabolic band with as many electrons and the same conductivity or Seebeck coefficient.", "The values without an axis are for grains of all orientations side by side.", "While one sign of carrier conducts, the coefficient depends on how the relaxation time changes with energy, and not on its length. The second set of values has scattering in proportion to the density of states, which in doped crystals missed measurements by more, nearly always falling short, and sometimes had the wrong sign.", "The highest power factor is sought among the dopings of 10¹⁷ to 10²¹ per cm³ that give the coefficient the carriers' own sign, and leave the Fermi level within 0.5 eV of the gap.", "Doping only moves the Fermi level in the static crystal's bands, which is crude at 10²¹ per cm³. Phonon drag and polarons are left out, and whether the crystal can be so doped or so heated isn't calculated.", "The remaining notes are on the crystal's structure and ground state.", "The gap in r²SCAN is typically 20 to 30% too narrow, by our tests."], "values": {"net_doping_per_cm3": [1e+18, 1e+19, 1e+20, 1e+21], "seebeck_coefficient_microvolt_per_K": {"300 K": [-659, -461, -265, -90], "600 K": [-729, -531, -333, -140], "900 K": [-761, -563, -365, -167]}, "seebeck_coefficient_with_scattering_by_density_of_states_microvolt_per_K": {"300 K": [-624, -425, -229, -49], "600 K": [-689, -491, -293, -102], "900 K": [-728, -530, -332, -137]}, "seebeck_coefficient_by_axis_microvolt_per_K": {"a": {"300 K": [-659, -461, -266, -96], "600 K": [-734, -536, -338, -146], "900 K": [-767, -568, -370, -172]}, "c": {"300 K": [-658, -460, -263, -83], "600 K": [-723, -524, -326, -132], "900 K": [-755, -556, -358, -160]}}, "conductivity_over_relaxation_time_1e18_per_ohm_m_s": {"300 K": [0.011, 0.11, 1.1, 10], "600 K": [0.0095, 0.095, 0.94, 8.3], "900 K": [0.0077, 0.076, 0.76, 6.8]}, "conductivity_over_relaxation_time_by_axis_1e18_per_ohm_m_s": {"a": {"300 K": [0.0087, 0.087, 0.86, 8.1], "600 K": [0.0076, 0.076, 0.75, 6.8], "900 K": [0.0063, 0.063, 0.62, 5.6]}, "c": {"300 K": [0.016, 0.16, 1.6, 14], "600 K": [0.013, 0.13, 1.3, 11], "900 K": [0.01, 0.1, 1.0, 9.0]}}, "fermi_level_above_the_conduction_band_bottom_eV": {"300 K": [-0.14, -0.08, -0.01, 0.09], "600 K": [-0.33, -0.21, -0.09, 0.06], "900 K": [-0.54, -0.36, -0.18, 0.02]}, "conductivity_mass_in_electron_masses": {"300 K": [2.5, 2.5, 2.5, 2.8], "600 K": [3.0, 3.0, 3.0, 3.4], "900 K": [3.7, 3.7, 3.7, 4.2]}, "seebeck_mass_in_electron_masses": {"300 K": [3.6, 3.6, 3.6, 3.2], "600 K": [3.1, 3.1, 3.1, 2.8], "900 K": [2.7, 2.7, 2.6, 2.4]}, "highest_power_factor_over_relaxation_time_1e10_W_per_m_K2_s": {"300 K": 10, "600 K": 17, "900 K": 19}, "doping_at_that_power_factor_per_cm3": {"300 K": 4e+20, "600 K": 6e+20, "900 K": 8e+20}, "seebeck_coefficient_at_that_power_factor_microvolt_per_K": {"300 K": -156, "600 K": -181, "900 K": -190}, "gap_of_these_bands_eV": 3.84}, "structure": {"cell": {"a": 4.895, "c": 9.72}, "sites": [["Y", "2a", 0, 0, 0], ["In", "2a", 0, 0, 0.3306], ["W", "2a", 0, 0, 0.6669], ["O", "4c", 0.1806, 0.1806, 0.514], ["O", "4c", 0.1905, 0.1905, 0.8077], ["O", "4c", 0.2213, 0.2213, 0.1706]], "relaxed_in": "r²SCAN", "starting_structure": "a calculated one from the Alexandria database"}, "ground_state": {"method": "r²SCAN", "program": "dft", "energy_above_hull_meV_per_atom": 68, "magnetic_order": "none"}, "notes_on_the_results": {"notes": ["The bands are r²SCAN's, corrected by a fit to HSE06's own levels at 36 k-points. Near the edges the fit misses a point that is left out of it by about 2 meV, on average.", "The bands have a gap of 3.84 eV, against a gap of 2.81 eV in r²SCAN with spin–orbit coupling.", "Within 0.3 eV of their bottom, the conduction bands have minima at a point near k = (0.39, 0.39, 0.5) (one valley, in one spin–orbit branch), at Γ (one valley, 0.01 eV higher) and at M (one valley, in one spin–orbit branch, 0.26 eV higher). Here k is in the reciprocal axes of the conventional cell. Valleys with a barrier of under 15 meV between them count as one. Where the coupling parts the spins, a valley that is named for a point may lie beside it. Where two bands cross, the interpolation can make the crossing look like a valley.", "The sums count the calculated bands' states within 1.2 eV of the band edges, with BoltzTraP2's limit on the Fermi function's argument (fd._FD_XMAX) set to 60. For the second set, our script finds the mean squared velocity at each energy in bins of 0.005 meV, on up to eight randomly shifted k-meshes.", "BoltzTraP2 interpolated the bands from 265 k-points that symmetry leaves distinct, and misses further points near the edges by about 1 meV. The crystal's lattice planes lie up to 9.7 Å apart, so each k-point near a band edge was put on a line of 12 across the zone, at right angles to those planes. As a check, the sums were repeated with lines of half as many, and with a Fourier series that is smoother from one line to the next, each time with other random shifts. That changes the given tables of Seebeck coefficients and conductivities by 1% or less, with a coefficient's size taken as at least 86 μV/K and at most 500."]}, "run_times": {"this_property": ["r²SCAN+SOC single point with band energies, 6 runs (18 atoms, 75 k-points): from 14 s (bands at 3 k-points) to 24 s (bands at 54 k-points) on 16 vCPUs, summing to 1.9 min.", "Gaussian-process model of a hybrid's correction to the bands, 3 runs: 1 to 2 s each on 4 vCPUs (AMD EPYC), summing to 4 s.", "HSE06+SOC single point with band energies, 2 runs (18 atoms, 18 k-points, light settings): 4.7 min (bands at 12 k-points) and 5.5 min (bands at 18 k-points) on 16 vCPUs (Intel Xeon).", "r²SCAN+SOC single point with band energies, 2 runs (18 atoms, 75 k-points, bands at 82 k-points): 3.1 to 3.7 min each on 16 vCPUs (Intel Xeon).", "BoltzTraP2, band interpolation and Boltzmann transport, 3 runs (18 atoms): from 30 s (32 bands, 265 irreducible k-points) to 36 s (30 bands, 144 irreducible k-points) on 4 vCPUs (AMD EPYC), summing to 98 s.", "BoltzTraP2, band interpolation and search for valleys (18 atoms, 32 bands, 107 irreducible k-points): 3 s on 4 vCPUs (AMD EPYC).", "Together these used 5.2 vCPU-hours."]}}